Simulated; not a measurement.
{"material": "amorphous BNbO₄ on Si", "family": "amorphous insulators on silicon, germanium and other cubic channels", "design": {"channel": "Si", "host": "B", "guest": "Nb", "share": 0.5, "nitrogen": 0}, "what": "one periodic stack of amorphous BNbO₄ and Si(001), with two interfaces", "formula": "Nb20B20O96Si88", "method": "A stack is periodic, with two abrupt interfaces on Si(001), and has no native oxide, interlayer, hydrogen or fixed charge. The insulator has just enough extra anions to take the electrons of the faces' cut bonds. The insulator was melted and quenched between the faces by the learned potential PET-MAD, with every mass set to 25 u, under restraints that keep the channel whole, its back bonds free of anions, the anions apart and the film unpolarised. Then r²SCAN relaxed it for up to about eight steps at one k-point, with the channel's inner planes held, and lined up the two sides by the potentials at their atoms. The insulator's edges are medians over 6 cells of the glass alone, which PET-MAD quenched and r²SCAN relaxed. They are from PBE0 with 1/ε∞ of exact exchange, in one snapshot of PET-MAD's zero-point and 300 K vibrations. The channel's edges are HSE06's at r²SCAN's lattice, with the valence edge raised as spin–orbit coupling raises r²SCAN's. The code is our DFT code, but for the channel's lattice and spin–orbit shift and the glass's ε∞, which are VASP's.", "check_against_measurements": {"summary": "This method failed its check, against internal photoemission from one group on 12 channels and photoemission from seven groups on silicon. Between channels, a change in the insulator's conduction edge over the channel's valence edge was 0.68 eV off (root mean square), where 0.5 was allowed and predicting no change gives 0.70. A change of insulator was 0.69 eV off for electrons, against 0.64, and 0.87 for holes, against 0.92. Without silica, both were about twice as far off as predicting no change. Against internal photoemission, the conduction edges of insulators other than silica lay 0.5 eV too low on silicon, on average, and 0.5 eV too high on germanium. Barriers for holes were 0.7 eV too high on average, and Al₂O₃'s and HfO₂'s on silicon 0.9 to 2.3 eV too high. Nine of the alloy channels weren't compared, SiGe among them. The channel's gap, which the barrier for electrons subtracts, is unchecked, as are the density, the permittivity and the bonds.", "properties": {}}, "caveats": ["The potential feels no long-range field, and it sets where the ions near the interface end up, and so the interface's dipole. Melting eight pairs again in r²SCAN moved their mean barriers by up to 0.7 eV, and the standard errors leave that out.", "A stack has a gap if r²SCAN gives it over 0.3 eV at its one k-point. The others are averaged in, and the mean is unsound if they are the majority.", "By our own rule, a cell is partly crystallised if its cations' strongest Bragg peak is over half a perfect crystal's. Glassy ones have 0.15 to 0.4 of it, and some lie between.", "The hybrid's gaps of these glasses can miss those of real films by about 2 eV either way. Silica's is 9.9 eV against a measured 8.9 (Afanas'ev and Stesmans, 2000)."], "this_stack": {"electron_barrier_ev": 1.055, "hole_barrier_ev": 3.842, "r2scan_gap_at_one_k_point_ev": 1.046}, "mean_of_all_stacks": {"electron_barrier_ev": 0.544, "hole_barrier_ev": 4.355, "percent_with_a_gap": 50.0}, "partly_crystallised": false, "strongest_bragg_peak_of_the_cations": 0.189, "mean_atom_of_the_channel_faces": {"bonds_to_insulator_anions": 2.0, "bonds_to_insulator_cations": 0.0, "bonds_along_the_face": 0.0, "share_with_under_four_bonds": 0.0}, "largest_force_left_ev_angstrom": 0.178, "quench_ps": 14.1, "structure_from_learned_potential": {"lattice_angstrom": [[10.88, 0.0, 0.0], [0.0, 10.88, 0.0], [0.0, 0.0, 32.86]], "sites_fractional": [["Si", 0.9808, 0.9737, 0.4093], ["Si", 0.2748, 0.2723, 0.4126], ["Si", 0.9571, 0.4702, 0.4246], ["Si", 0.2786, 0.7712, 0.4154], ["Si", 0.4748, 0.9843, 0.4096], ["Si", 0.7627, 0.2527, 0.4127], ["Si", 0.4935, 0.4676, 0.4219], ["Si", 0.7635, 0.7776, 0.4148], ["Si", 0.1174, 0.3818, 0.3787], ["Si", 0.3699, 0.1274, 0.3699], ["Si", 0.1293, 0.8661, 0.3724], ["Si", 0.3843, 0.6178, 0.3777], ["Si", 0.621, 0.3673, 0.3732], ["Si", 0.8772, 0.1216, 0.3704], ["Si", 0.6222, 0.8756, 0.3711], ["Si", 0.8662, 0.6181, 0.3786], ["Si", 0.0042, 0.2533, 0.3325], ["Si", 0.2456, 0.9979, 0.3306], ["Si", 0.9959, 0.7409, 0.3335], ["Si", 0.2476, 0.5026, 0.3347], ["Si", 0.5001, 0.2477, 0.33], ["Si", 0.7481, 0.0001, 0.3301], ["Si", 0.4979, 0.7446, 0.332], ["Si", 0.7462, 0.498, 0.3331], ["Si", 0.125, 0.125, 0.2897], ["Si", 0.375, 0.375, 0.2897], ["Si", 0.125, 0.625, 0.2897], ["Si", 0.375, 0.875, 0.2897], ["Si", 0.625, 0.125, 0.2897], ["Si", 0.875, 0.375, 0.2897], ["Si", 0.625, 0.625, 0.2897], ["Si", 0.875, 0.875, 0.2897], ["Si", 0.0, 0.0, 0.2483], ["Si", 0.25, 0.25, 0.2483], ["Si", 0.0, 0.5, 0.2483], ["Si", 0.25, 0.75, 0.2483], ["Si", 0.5, 0.0, 0.2483], ["Si", 0.75, 0.25, 0.2483], ["Si", 0.5, 0.5, 0.2483], ["Si", 0.75, 0.75, 0.2483], ["Si", 0.125, 0.375, 0.2069], ["Si", 0.375, 0.125, 0.2069], ["Si", 0.125, 0.875, 0.2069], ["Si", 0.375, 0.625, 0.2069], ["Si", 0.625, 0.375, 0.2069], ["Si", 0.875, 0.125, 0.2069], ["Si", 0.625, 0.875, 0.2069], ["Si", 0.875, 0.625, 0.2069], ["Si", 0.0, 0.25, 0.1655], ["Si", 0.25, 0.0, 0.1655], ["Si", 0.0, 0.75, 0.1655], ["Si", 0.25, 0.5, 0.1655], ["Si", 0.5, 0.25, 0.1655], ["Si", 0.75, 0.0, 0.1655], ["Si", 0.5, 0.75, 0.1655], ["Si", 0.75, 0.5, 0.1655], ["Si", 0.125, 0.125, 0.1242], ["Si", 0.375, 0.375, 0.1242], ["Si", 0.125, 0.625, 0.1242], ["Si", 0.375, 0.875, 0.1242], ["Si", 0.625, 0.125, 0.1242], ["Si", 0.875, 0.375, 0.1242], ["Si", 0.625, 0.625, 0.1242], ["Si", 0.875, 0.875, 0.1242], ["Si", 0.9989, 0.0005, 0.0833], ["Si", 0.2536, 0.2494, 0.081], ["Si", 0.9988, 0.4984, 0.0835], ["Si", 0.2517, 0.7542, 0.0825], ["Si", 0.4954, 0.9999, 0.0813], ["Si", 0.7484, 0.2534, 0.0831], ["Si", 0.499, 0.4967, 0.0822], ["Si", 0.75, 0.7519, 0.0835], ["Si", 0.1231, 0.3759, 0.0416], ["Si", 0.3747, 0.1233, 0.0367], ["Si", 0.1277, 0.8827, 0.0414], ["Si", 0.3769, 0.627, 0.0417], ["Si", 0.6209, 0.3693, 0.0397], ["Si", 0.8751, 0.1286, 0.0432], ["Si", 0.6254, 0.8744, 0.0416], ["Si", 0.8733, 0.624, 0.0434], ["Si", 0.014, 0.2342, 0.0009], ["Si", 0.2214, 0.0255, 0.9953], ["Si", 0.0163, 0.7361, 0.0055], ["Si", 0.2205, 0.5311, 0.0041], ["Si", 0.5237, 0.223, 0.9948], ["Si", 0.7337, 0.0211, 0.0033], ["Si", 0.5303, 0.722, 0.0014], ["Si", 0.7341, 0.514, 0.0024], ["O", 0.6319, 0.8848, 0.9012], ["O", 0.9664, 0.4827, 0.8216], ["O", 0.4043, 0.8173, 0.5854], ["Nb", 0.7623, 0.9428, 0.8732], ["Nb", 0.0132, 0.0507, 0.6441], ["O", 0.6332, 0.6185, 0.9882], ["O", 0.7405, 0.0784, 0.7667], ["O", 0.2278, 0.9764, 0.5772], ["O", 0.2418, 0.9809, 0.8326], ["O", 0.7969, 0.4528, 0.9624], ["O", 0.0312, 0.0321, 0.4521], ["B", 0.1926, 0.7829, 0.4953], ["O", 0.0661, 0.6387, 0.6648], ["O", 0.3766, 0.3715, 0.4275], ["Nb", 0.7129, 0.0216, 0.6525], ["Nb", 0.3852, 0.9432, 0.8027], ["Nb", 0.3916, 0.1952, 0.7619], ["O", 0.0908, 0.4238, 0.7498], ["Nb", 0.5287, 0.9069, 0.5653], ["O", 0.6135, 0.5379, 0.5527], ["O", 0.9004, 0.8961, 0.9048], ["O", 0.1675, 0.1639, 0.6314], ["O", 0.3625, 0.0162, 0.7516], ["O", 0.6563, 0.3379, 0.6033], ["Nb", 0.984, 0.6491, 0.6116], ["O", 0.9878, 0.1812, 0.687], ["B", 0.8793, 0.2252, 0.6738], ["O", 0.8116, 0.322, 0.9055], ["O", 0.5073, 0.377, 0.6901], ["O", 0.7131, 0.9763, 0.4835], ["Nb", 0.2657, 0.4865, 0.9042], ["O", 0.8347, 0.1614, 0.6394], ["O", 0.3755, 0.8831, 0.4269], ["O", 0.6165, 0.1616, 0.663], ["Nb", 0.1701, 0.7438, 0.6937], ["Nb", 0.6537, 0.3438, 0.6603], ["O", 0.34, 0.1849, 0.902], ["Nb", 0.4876, 0.7611, 0.9009], ["O", 0.2931, 0.7744, 0.6548], ["O", 0.5541, 0.2345, 0.8884], ["O", 0.4089, 0.3954, 0.8952], ["B", 0.6565, 0.0678, 0.4618], ["O", 0.1351, 0.6009, 0.8902], ["O", 0.6449, 0.9441, 0.6064], ["Nb", 0.6933, 0.2852, 0.864], ["O", 0.6893, 0.2546, 0.806], ["O", 0.5289, 0.2676, 0.5331], ["Nb", 0.7092, 0.9078, 0.7727], ["O", 0.7601, 0.1077, 0.8666], ["O", 0.3699, 0.6397, 0.8961], ["O", 0.7178, 0.1733, 0.4528], ["O", 0.9672, 0.6713, 0.7561], ["O", 0.2457, 0.5319, 0.8066], ["O", 0.8587, 0.8584, 0.7485], ["O", 0.633, 0.1201, 0.9855], ["B", 0.6746, 0.855, 0.4879], ["O", 0.4798, 0.0599, 0.5478], ["O", 0.0719, 0.3065, 0.4835], ["O", 0.9451, 0.291, 0.9612], ["B", 0.6367, 0.804, 0.7046], ["B", 0.0974, 0.0042, 0.4857], ["O", 0.1184, 0.6345, 0.9913], ["Nb", 0.3752, 0.6024, 0.7784], ["O", 0.1307, 0.891, 0.4972], ["B", 0.1443, 0.209, 0.4811], ["O", 0.8594, 0.3563, 0.428], ["O", 0.6471, 0.9319, 0.6992], ["O", 0.6206, 0.7753, 0.7447], ["B", 0.1899, 0.6208, 0.551], ["O", 0.143, 0.8204, 0.8899], ["B", 0.146, 0.3228, 0.7479], ["O", 0.8793, 0.8707, 0.4219], ["O", 0.9571, 0.5292, 0.5743], ["O", 0.9759, 0.5153, 0.4711], ["O", 0.6908, 0.5163, 0.6596], ["O", 0.8057, 0.3152, 0.6896], ["O", 0.4795, 0.775, 0.9583], ["O", 0.3268, 0.2114, 0.5574], ["B", 0.585, 0.5571, 0.8472], ["O", 0.3985, 0.8932, 0.8781], ["O", 0.1769, 0.3347, 0.8947], ["O", 0.6015, 0.6595, 0.8712], ["B", 0.4409, 0.2729, 0.9103], ["Nb", 0.2324, 0.9648, 0.8916], ["B", 0.8902, 0.8843, 0.946], ["Nb", 0.2161, 0.828, 0.6019], ["O", 0.8248, 0.6694, 0.6346], ["O", 0.5594, 0.9466, 0.807], ["O", 0.6481, 0.4524, 0.8553], ["O", 0.5634, 0.1921, 0.7505], ["O", 0.569, 0.5002, 0.4604], ["O", 0.0045, 0.0657, 0.5887], ["O", 0.2063, 0.2234, 0.748], ["Nb", 0.6582, 0.3892, 0.5465], ["O", 0.5373, 0.0495, 0.4495], ["O", 0.222, 0.7342, 0.5331], ["O", 0.6501, 0.7272, 0.6729], ["O", 0.0855, 0.7115, 0.8301], ["O", 0.1889, 0.6313, 0.5926], ["O", 0.3975, 0.1601, 0.8134], ["B", 0.4428, 0.186, 0.5455], ["O", 0.1234, 0.9127, 0.6492], ["O", 0.141, 0.1151, 0.8932], ["O", 0.259, 0.9674, 0.9514], ["O", 0.7018, 0.7662, 0.4606], ["B", 0.7215, 0.6361, 0.656], ["B", 0.9638, 0.7914, 0.744], ["Nb", 0.163, 0.1595, 0.5764], ["O", 0.8275, 0.3811, 0.5283], ["O", 0.2341, 0.1934, 0.453], ["B", 0.2188, 0.216, 0.8963], ["O", 0.3686, 0.7733, 0.7933], ["O", 0.6064, 0.8253, 0.5218], ["O", 0.0719, 0.2999, 0.5611], ["B", 0.8516, 0.3551, 0.9429], ["O", 0.1168, 0.1326, 0.9863], ["O", 0.0625, 0.847, 0.7254], ["B", 0.1183, 0.709, 0.8694], ["Nb", 0.0027, 0.4236, 0.5235], ["O", 0.7816, 0.8614, 0.8233], ["O", 0.8706, 0.9477, 0.6593], ["O", 0.4647, 0.5628, 0.7284], ["B", 0.4576, 0.4395, 0.7226], ["O", 0.9576, 0.7969, 0.9646], ["O", 0.2259, 0.7269, 0.4602], ["O", 0.1321, 0.1068, 0.5084], ["O", 0.4683, 0.278, 0.9538], ["O", 0.2708, 0.4798, 0.9606], ["B", 0.6654, 0.1777, 0.7747], ["O", 0.0316, 0.7955, 0.5889], ["O", 0.2376, 0.6555, 0.7354], ["Nb", 0.0634, 0.5696, 0.7929], ["O", 0.3938, 0.3784, 0.7528], ["O", 0.1513, 0.5251, 0.5291], ["O", 0.5039, 0.5641, 0.8152], ["O", 0.8089, 0.9602, 0.9654]]}, "structure_after_r2scan": {"lattice_angstrom": [[10.88, 0.0, 0.0], [0.0, 10.88, 0.0], [0.0, 0.0, 32.86]], "sites_fractional": [["Si", 0.9831, 0.9726, 0.4083], ["Si", 0.2757, 0.2772, 0.4106], ["Si", 0.9604, 0.4771, 0.4195], ["Si", 0.2846, 0.7754, 0.4139], ["Si", 0.4767, 0.99, 0.408], ["Si", 0.7704, 0.2552, 0.4104], ["Si", 0.5004, 0.4592, 0.42], ["Si", 0.7654, 0.7801, 0.4123], ["Si", 0.1208, 0.3865, 0.377], ["Si", 0.3687, 0.1297, 0.3689], ["Si", 0.1329, 0.8672, 0.372], ["Si", 0.3911, 0.619, 0.3794], ["Si", 0.6263, 0.3647, 0.3718], ["Si", 0.8818, 0.1211, 0.3698], ["Si", 0.6242, 0.8808, 0.3703], ["Si", 0.8656, 0.6214, 0.3758], ["Si", 0.0065, 0.255, 0.3318], ["Si", 0.2465, 0.9989, 0.3297], ["Si", 0.9975, 0.7439, 0.3326], ["Si", 0.2528, 0.5055, 0.3343], ["Si", 0.5004, 0.2482, 0.3293], ["Si", 0.7506, 0.0026, 0.3294], ["Si", 0.5004, 0.7464, 0.3321], ["Si", 0.7469, 0.4985, 0.3315], ["Si", 0.125, 0.125, 0.2897], ["Si", 0.375, 0.375, 0.2897], ["Si", 0.125, 0.625, 0.2897], ["Si", 0.375, 0.875, 0.2897], ["Si", 0.625, 0.125, 0.2897], ["Si", 0.875, 0.375, 0.2897], ["Si", 0.625, 0.625, 0.2897], ["Si", 0.875, 0.875, 0.2897], ["Si", 0.0, 0.0, 0.2483], ["Si", 0.25, 0.25, 0.2483], ["Si", 0.0, 0.5, 0.2483], ["Si", 0.25, 0.75, 0.2483], ["Si", 0.5, 0.0, 0.2483], ["Si", 0.75, 0.25, 0.2483], ["Si", 0.5, 0.5, 0.2483], ["Si", 0.75, 0.75, 0.2483], ["Si", 0.125, 0.375, 0.2069], ["Si", 0.375, 0.125, 0.2069], ["Si", 0.125, 0.875, 0.2069], ["Si", 0.375, 0.625, 0.2069], ["Si", 0.625, 0.375, 0.2069], ["Si", 0.875, 0.125, 0.2069], ["Si", 0.625, 0.875, 0.2069], ["Si", 0.875, 0.625, 0.2069], ["Si", 0.0, 0.25, 0.1655], ["Si", 0.25, 0.0, 0.1655], ["Si", 0.0, 0.75, 0.1655], ["Si", 0.25, 0.5, 0.1655], ["Si", 0.5, 0.25, 0.1655], ["Si", 0.75, 0.0, 0.1655], ["Si", 0.5, 0.75, 0.1655], ["Si", 0.75, 0.5, 0.1655], ["Si", 0.125, 0.125, 0.1242], ["Si", 0.375, 0.375, 0.1242], ["Si", 0.125, 0.625, 0.1242], ["Si", 0.375, 0.875, 0.1242], ["Si", 0.625, 0.125, 0.1242], ["Si", 0.875, 0.375, 0.1242], ["Si", 0.625, 0.625, 0.1242], ["Si", 0.875, 0.875, 0.1242], ["Si", 0.9989, 0.0009, 0.0832], ["Si", 0.2524, 0.2496, 0.0807], ["Si", 0.9984, 0.4989, 0.0836], ["Si", 0.2515, 0.7545, 0.0822], ["Si", 0.4947, 0.0004, 0.0811], ["Si", 0.748, 0.2535, 0.0832], ["Si", 0.4983, 0.4971, 0.082], ["Si", 0.7505, 0.7519, 0.0838], ["Si", 0.1204, 0.3757, 0.0411], ["Si", 0.3725, 0.123, 0.0356], ["Si", 0.1263, 0.8828, 0.0408], ["Si", 0.3754, 0.6265, 0.0407], ["Si", 0.6203, 0.3688, 0.0397], ["Si", 0.8739, 0.129, 0.0432], ["Si", 0.6267, 0.8749, 0.042], ["Si", 0.8729, 0.6244, 0.0434], ["Si", 0.0097, 0.2351, 0.0001], ["Si", 0.2162, 0.0271, 0.9945], ["Si", 0.0138, 0.7371, 0.0051], ["Si", 0.2162, 0.5317, 0.0037], ["Si", 0.5238, 0.2229, 0.995], ["Si", 0.7334, 0.0219, 0.0032], ["Si", 0.5333, 0.7215, 0.0025], ["Si", 0.7342, 0.5135, 0.0032], ["O", 0.6421, 0.8871, 0.8997], ["O", 0.9822, 0.4967, 0.809], ["O", 0.3997, 0.8417, 0.5774], ["Nb", 0.77, 0.9537, 0.8734], ["Nb", 0.0053, 0.0721, 0.6377], ["O", 0.634, 0.6174, 0.988], ["O", 0.7477, 0.1009, 0.7631], ["O", 0.2238, 0.9994, 0.5723], ["O", 0.2736, 0.9882, 0.8297], ["O", 0.7973, 0.4546, 0.9627], ["O", 0.0233, 0.0346, 0.4518], ["B", 0.2018, 0.7985, 0.4917], ["O", 0.0631, 0.6632, 0.6591], ["O", 0.3808, 0.3703, 0.4282], ["Nb", 0.7064, 0.0505, 0.6456], ["Nb", 0.393, 0.9588, 0.791], ["Nb", 0.3964, 0.2196, 0.7516], ["O", 0.0988, 0.4477, 0.7351], ["Nb", 0.5221, 0.9339, 0.5582], ["O", 0.5958, 0.5653, 0.5403], ["O", 0.9095, 0.9089, 0.9048], ["O", 0.1614, 0.185, 0.6255], ["O", 0.3672, 0.0403, 0.7415], ["O", 0.6363, 0.3656, 0.587], ["Nb", 0.9816, 0.6714, 0.6055], ["O", 0.9765, 0.2159, 0.6754], ["B", 0.8745, 0.2596, 0.6566], ["O", 0.8118, 0.3351, 0.9034], ["O", 0.4959, 0.4027, 0.6736], ["O", 0.7166, 0.9809, 0.4762], ["Nb", 0.2667, 0.489, 0.9036], ["O", 0.8342, 0.177, 0.6261], ["O", 0.3813, 0.8864, 0.4261], ["O", 0.622, 0.1935, 0.6535], ["Nb", 0.171, 0.7664, 0.6864], ["Nb", 0.6439, 0.3832, 0.6404], ["O", 0.3437, 0.1894, 0.9008], ["Nb", 0.4938, 0.7629, 0.902], ["O", 0.2905, 0.7973, 0.6463], ["O", 0.5549, 0.243, 0.8873], ["O", 0.4106, 0.4009, 0.8957], ["B", 0.6579, 0.0781, 0.4584], ["O", 0.15, 0.6056, 0.8811], ["O", 0.6355, 0.9705, 0.5999], ["Nb", 0.6916, 0.2974, 0.8627], ["O", 0.6887, 0.2674, 0.8048], ["O", 0.5097, 0.2932, 0.5221], ["Nb", 0.723, 0.9306, 0.7695], ["O", 0.758, 0.1178, 0.8662], ["O", 0.378, 0.6404, 0.899], ["O", 0.7192, 0.1857, 0.4517], ["O", 0.9823, 0.6977, 0.7474], ["O", 0.2578, 0.5433, 0.7931], ["O", 0.8762, 0.8881, 0.7472], ["O", 0.6328, 0.1203, 0.9849], ["B", 0.6722, 0.863, 0.4827], ["O", 0.4702, 0.086, 0.5404], ["O", 0.0642, 0.3248, 0.479], ["O", 0.941, 0.2886, 0.9595], ["B", 0.6431, 0.8371, 0.6983], ["B", 0.1031, 0.0199, 0.4829], ["O", 0.1151, 0.6353, 0.9899], ["Nb", 0.39, 0.6159, 0.7675], ["O", 0.1668, 0.9178, 0.4909], ["B", 0.134, 0.226, 0.4777], ["O", 0.8628, 0.3636, 0.4249], ["O", 0.643, 0.9645, 0.6934], ["O", 0.6406, 0.8021, 0.7384], ["B", 0.1805, 0.6343, 0.5469], ["O", 0.1503, 0.8255, 0.8822], ["B", 0.1518, 0.3453, 0.7338], ["O", 0.8845, 0.8671, 0.421], ["O", 0.9458, 0.557, 0.5666], ["O", 0.9748, 0.5342, 0.4651], ["O", 0.6702, 0.5567, 0.6427], ["O", 0.8082, 0.3619, 0.664], ["O", 0.4891, 0.7796, 0.9592], ["O", 0.315, 0.2351, 0.5512], ["B", 0.5835, 0.5686, 0.8413], ["O", 0.4046, 0.8984, 0.8846], ["O", 0.1805, 0.3378, 0.8907], ["O", 0.5966, 0.6733, 0.864], ["B", 0.4426, 0.2777, 0.9104], ["Nb", 0.2408, 0.9679, 0.89], ["B", 0.893, 0.89, 0.9459], ["Nb", 0.2101, 0.8508, 0.5949], ["O", 0.8253, 0.7013, 0.6293], ["O", 0.5614, 0.9721, 0.7991], ["O", 0.6416, 0.4628, 0.8525], ["O", 0.5717, 0.2167, 0.7457], ["O", 0.5787, 0.4686, 0.4623], ["O", 0.003, 0.0812, 0.582], ["O", 0.211, 0.2451, 0.7348], ["Nb", 0.6328, 0.428, 0.5189], ["O", 0.5378, 0.0643, 0.4465], ["O", 0.2136, 0.7511, 0.5306], ["O", 0.6485, 0.7618, 0.6659], ["O", 0.1071, 0.7201, 0.8209], ["O", 0.1761, 0.6447, 0.5883], ["O", 0.3904, 0.1966, 0.8032], ["B", 0.4307, 0.2113, 0.5375], ["O", 0.1154, 0.931, 0.6424], ["O", 0.1491, 0.1179, 0.8867], ["O", 0.2493, 0.9706, 0.9494], ["O", 0.7001, 0.7669, 0.458], ["B", 0.7146, 0.6713, 0.6466], ["B", 0.9795, 0.8207, 0.7391], ["Nb", 0.1533, 0.1855, 0.5707], ["O", 0.8132, 0.4136, 0.5175], ["O", 0.2248, 0.202, 0.4504], ["B", 0.2238, 0.22, 0.8923], ["O", 0.3846, 0.7883, 0.7815], ["O", 0.5981, 0.8447, 0.5161], ["O", 0.0549, 0.3222, 0.5567], ["B", 0.8503, 0.3587, 0.9421], ["O", 0.1122, 0.1339, 0.9849], ["O", 0.0771, 0.8776, 0.7204], ["B", 0.1347, 0.7145, 0.8608], ["Nb", 0.9894, 0.4459, 0.5179], ["O", 0.7804, 0.8802, 0.8213], ["O", 0.8653, 0.9754, 0.6564], ["O", 0.478, 0.5833, 0.7171], ["B", 0.4605, 0.4613, 0.708], ["O", 0.9558, 0.7982, 0.964], ["O", 0.2309, 0.7309, 0.4586], ["O", 0.1207, 0.1264, 0.5059], ["O", 0.4713, 0.2795, 0.9535], ["O", 0.2616, 0.4777, 0.9597], ["B", 0.6688, 0.1971, 0.7716], ["O", 0.0253, 0.817, 0.5818], ["O", 0.249, 0.6767, 0.7256], ["Nb", 0.0789, 0.5861, 0.7813], ["O", 0.3991, 0.4006, 0.7391], ["O", 0.145, 0.5406, 0.5239], ["O", 0.5116, 0.5742, 0.8065], ["O", 0.8092, 0.9645, 0.9646]]}, "definitions": "The barrier for holes is the channel's valence edge less the insulator's, and that for electrons is the insulator's conduction edge less the channel's. By our own rule, the glass's valence edge passes over one filled level for every 20 anions, which in oxides usually puts it 0.2 to 0.7 eV under the highest, and with nitrogen can put it further. Its conduction edge passes over up to as many empty levels that are spread over fewer than ten atoms.", "run_times": ["r²SCAN and HSE06 on the channel's crystal in our DFT code (8 atoms): 26 s on 16 vCPUs (Intel Xeon).", "melt, quench and vibrations of the glass with PET-MAD, 6 runs (108 atoms): 1,906 to 2,306 s each on 4 vCPUs (AMD EPYC).", "r²SCAN relaxation of the glass in our DFT code, 6 runs (108 atoms): 277 to 721 s each on 16 vCPUs (AMD EPYC, Intel Xeon).", "levels of the glass in our DFT code, once with HSE06 and twice with dielectric-dependent PBE0, 6 runs (108 atoms): 418 to 646 s each on 16 vCPUs (AMD EPYC, Intel Xeon).", "melt and quench of the insulator on the channel with PET-MAD, 10 runs (224 atoms): 628 to 1,388 s each on 16 vCPUs (AMD EPYC, Intel Xeon).", "r²SCAN relaxation of the stack in our DFT code, 10 runs (224 atoms): 188 to 330 s each on 16 vCPUs (Intel Xeon)."]}